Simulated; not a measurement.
{"formula": "FeSbS", "space_group": "P2_1/c", "property": "infrared spectrum", "method": {"name": "r²SCAN, from the harmonic vibrations at Γ and the Born charges", "program": "dft", "known_error": "In our tests of r²SCAN on 200 measured infrared and Raman lines of 41 crystals, half of the frequencies were within 1.6% and nine in ten within 7%, soft ones worst, but no intensity was compared with a measurement."}, "notes": ["By symmetry, the optical modes are 9Ag + 9Bg, seen in Raman spectra alone; and 8Au + 7Bu, seen in infrared spectra alone.", "Only a few kinds of bond are examined in naming a mode's motion, so it may also stretch others.", "The lines are at their harmonic, transverse frequencies. Stability away from Γ wasn't calculated. Intensities are areas, averaged over directions and for a mole of the formula as it's written. A relative one has the largest as 100, and is null where symmetry forbids the line. Brackets give the direction of the field that is absorbed. Only the main shares of the kinetic energy are given.", "The values leave out spin–orbit coupling."], "caution": "Some of these results are doubtful; see the notes after them.", "values": {"infrared_active_lines": 15, "strongest_line_cm-1": 348, "its_intensity_km_per_mol": 645, "total_intensity_km_per_mol": 2590, "highest_polar_longitudinal_frequency_cm-1": 444, "lines": [{"frequency_cm-1": 110, "symmetry": "Ag", "relative_intensity": null, "raman_active": true, "kinetic_energy": "Sb 90%"}, {"frequency_cm-1": 118, "symmetry": "Bg", "relative_intensity": null, "raman_active": true, "kinetic_energy": "Sb 86%"}, {"frequency_cm-1": 135, "symmetry": "Au (∥ b)", "relative_intensity": 0, "raman_active": false, "kinetic_energy": "Sb 93%"}, {"frequency_cm-1": 142, "symmetry": "Ag", "relative_intensity": null, "raman_active": true, "kinetic_energy": "Sb 93%"}, {"frequency_cm-1": 145, "symmetry": "Bg", "relative_intensity": null, "raman_active": true, "kinetic_energy": "Sb 93%"}, {"frequency_cm-1": 146, "symmetry": "Au (∥ b)", "relative_intensity": 2, "raman_active": false, "kinetic_energy": "Sb 86%"}, {"frequency_cm-1": 162, "symmetry": "Ag", "relative_intensity": null, "raman_active": true, "kinetic_energy": "Sb 93%"}, {"frequency_cm-1": 168, "symmetry": "Bu (⊥ b)", "relative_intensity": 2, "raman_active": false, "kinetic_energy": "Sb 98%"}, {"frequency_cm-1": 171, "symmetry": "Bg", "relative_intensity": null, "raman_active": true, "kinetic_energy": "Sb 81%"}, {"frequency_cm-1": 200, "symmetry": "Bu (⊥ b)", "relative_intensity": 43, "raman_active": false, "kinetic_energy": "Sb 42%, Fe 38%, S 20%"}, {"frequency_cm-1": 216, "symmetry": "Au (∥ b)", "relative_intensity": 32, "raman_active": false, "kinetic_energy": "Fe 40%, Sb 40%, S 20%"}, {"frequency_cm-1": 230, "symmetry": "Bu (⊥ b)", "relative_intensity": 51, "raman_active": false, "kinetic_energy": "Fe 45%, Sb 42%"}, {"frequency_cm-1": 232, "symmetry": "Ag", "relative_intensity": null, "raman_active": true, "kinetic_energy": "Fe 45%, S 44%"}, {"frequency_cm-1": 237, "symmetry": "Au (∥ b)", "relative_intensity": 7, "raman_active": false, "kinetic_energy": "Fe 79%, S 17%"}, {"frequency_cm-1": 239, "symmetry": "Bg", "relative_intensity": null, "raman_active": true, "kinetic_energy": "Fe 50%, S 29%, Sb 21%"}, {"frequency_cm-1": 251, "symmetry": "Ag", "relative_intensity": null, "raman_active": true, "kinetic_energy": "Fe 79%"}, {"frequency_cm-1": 253, "symmetry": "Au (∥ b)", "relative_intensity": 1, "raman_active": false, "kinetic_energy": "Fe 80%, Sb 15%"}, {"frequency_cm-1": 259, "symmetry": "Bu (⊥ b)", "relative_intensity": 1, "raman_active": false, "kinetic_energy": "Fe 94%", "motion": "stretches Fe–S"}, {"frequency_cm-1": 260, "symmetry": "Bg", "relative_intensity": null, "raman_active": true, "kinetic_energy": "Fe 83%"}, {"frequency_cm-1": 305, "symmetry": "Ag", "relative_intensity": null, "raman_active": true, "kinetic_energy": "Fe 51%, S 48%", "motion": "stretches Fe–S"}, {"frequency_cm-1": 315, "symmetry": "Bg", "relative_intensity": null, "raman_active": true, "kinetic_energy": "Fe 86%"}, {"frequency_cm-1": 324, "symmetry": "Ag", "relative_intensity": null, "raman_active": true, "kinetic_energy": "S 53%, Fe 46%"}, {"frequency_cm-1": 330, "symmetry": "Au (∥ b)", "relative_intensity": 5, "raman_active": false, "kinetic_energy": "S 88%", "motion": "stretches Fe–S"}, {"frequency_cm-1": 332, "symmetry": "Ag", "relative_intensity": null, "raman_active": true, "kinetic_energy": "S 49%, Fe 49%"}, {"frequency_cm-1": 333, "symmetry": "Bg", "relative_intensity": null, "raman_active": true, "kinetic_energy": "S 56%, Fe 43%", "motion": "stretches Fe–S"}, {"frequency_cm-1": 342, "symmetry": "Au (∥ b)", "relative_intensity": 34, "raman_active": false, "kinetic_energy": "S 80%, Fe 17%"}, {"frequency_cm-1": 342, "symmetry": "Bu (⊥ b)", "relative_intensity": 8, "raman_active": false, "kinetic_energy": "S 93%"}, {"frequency_cm-1": 348, "symmetry": "Bu (⊥ b)", "relative_intensity": 100, "raman_active": false, "kinetic_energy": "S 67%, Fe 33%", "motion": "stretches Fe–S"}, {"frequency_cm-1": 357, "symmetry": "Bg", "relative_intensity": null, "raman_active": true, "kinetic_energy": "S 87%"}, {"frequency_cm-1": 374, "symmetry": "Ag", "relative_intensity": null, "raman_active": true, "kinetic_energy": "S 83%, Fe 17%", "motion": "stretches Fe–S"}, {"frequency_cm-1": 405, "symmetry": "Au (∥ b)", "relative_intensity": 34, "raman_active": false, "kinetic_energy": "S 68%, Fe 32%", "motion": "stretches Fe–S"}, {"frequency_cm-1": 410, "symmetry": "Bg", "relative_intensity": null, "raman_active": true, "kinetic_energy": "S 91%", "motion": "stretches Fe–S"}, {"frequency_cm-1": 413, "symmetry": "Bu (⊥ b)", "relative_intensity": 80, "raman_active": false, "kinetic_energy": "S 72%, Fe 28%", "motion": "stretches Fe–S"}]}, "structure": {"cell": {"a": 6.018, "b": 5.908, "c": 5.996, "beta": 112.19}, "sites": [["Fe", "4e", 0.1986, 0.0169, 0.1972], ["Sb", "4e", 0.3527, 0.6319, 0.1305], ["S", "4e", 0.1415, 0.137, 0.8288]], "relaxed_in": "r²SCAN", "starting_structure": "a measured one from the Crystallography Open Database"}, "ground_state": {"method": "r²SCAN", "program": "dft", "energy_above_hull_meV_per_atom": 114, "magnetic_order": "none"}, "notes_on_the_results": {"notes": ["The second strongest line, at 413 cm⁻¹, is 80% as strong as the strongest, so a small error could make them change places.", "The Born charges, as means over directions and each element's atoms, are −5.81 for Fe, 3.49 for Sb and 2.32 for S. A line's dipole needn't follow from the mean Born charges, since their principal values run from 1.79 to 2.63 for S.", "The remaining notes are on the crystal's structure and ground state.", "Without spin–orbit coupling, a narrow gap in r²SCAN of a compound of Sb, Te, Hg or Tl can be too wide as well as too narrow."]}, "run_times": {"this_property": ["r²SCAN DFPT Γ-point phonons, permittivity and Born charges with their ground state (12 atoms, 120 k-points, further k-points of its own for the field's response): 58 s on 16 vCPUs (AMD EPYC)."]}}